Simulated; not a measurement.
{"series": "The step along [010] on Cu(100)", "what_changes": "the terraces' width", "about": "These values are gathered from the members' own records, and the series may have further members that aren't given here. A pair of members is compared in the methods that have both. The methods disagree on it if two put it in opposite orders, each by more than any stated margin, and it's otherwise too close to tell if one is within that margin. Signs are counted likewise. A percentage is null where the mean size is within the margin. Agreement between methods doesn't show that they're right.", "quantities": [{"quantity": "the step's energy, in meV/Å", "methods_and_checks": ["Single points in VASP on PBEsol's structures, each stretched to the method's own bulk lattice, at 0 K and with no reconstruction. The slabs are about 18 Å thick, with 0.3 eV of smearing. The method missed our check against 13 measured step energies: r²SCAN+rVV10 was within 20% on Cu, Ag, Pt and Pb, but far off on TiN(111) and Nb(110). Its dipoles were 28% and 76% under two measured ones."], "members": [{"member": "5.4 Å, on (301)", "r²SCAN+rVV10": 94.0, "PBEsol": 90.3, "RPBE": 66.7, "LDA": 96.7}, {"member": "7.1 Å, on (401)", "r²SCAN+rVV10": 92.0, "PBEsol": 88.4, "RPBE": 64.0, "LDA": 94.8}, {"member": "8.9 Å, on (501)", "r²SCAN+rVV10": 92.3, "PBEsol": 88.5, "RPBE": 63.8, "LDA": 93.5}, {"member": "12.5 Å, on (701)", "r²SCAN+rVV10": 91.9, "PBEsol": 87.6, "RPBE": 62.9, "LDA": 94.6}], "agreement": {"margin": 3.0, "all methods": {"on_each_member's_sign": {"agree": 4, "disagree": 0}, "on_each_pair's_order": {"agree": 0, "disagree": 0, "too_close_to_tell": 6}}, "PBEsol against r²SCAN+rVV10": {"on_each_member's_sign": {"agree": 4, "disagree": 0}, "on_each_pair's_order": {"agree": 0, "disagree": 0, "too_close_to_tell": 6}, "mean_difference": -3.85, "mean_absolute_difference_as_percent_of_the_mean_size": 4.2, "mean_absolute_difference_in_changes_between_members_as_percent_of_their_mean_size": null}, "RPBE against r²SCAN+rVV10": {"on_each_member's_sign": {"agree": 4, "disagree": 0}, "on_each_pair's_order": {"agree": 0, "disagree": 0, "too_close_to_tell": 6}, "mean_difference": -28.2, "mean_absolute_difference_as_percent_of_the_mean_size": 30.5, "mean_absolute_difference_in_changes_between_members_as_percent_of_their_mean_size": null}, "LDA against r²SCAN+rVV10": {"on_each_member's_sign": {"agree": 4, "disagree": 0}, "on_each_pair's_order": {"agree": 0, "disagree": 0, "too_close_to_tell": 6}, "mean_difference": 2.35, "mean_absolute_difference_as_percent_of_the_mean_size": 2.5, "mean_absolute_difference_in_changes_between_members_as_percent_of_their_mean_size": null}}}, {"quantity": "the step's dipole, in debye for each period", "methods_and_checks": ["Single points in VASP on PBEsol's structures, each stretched to the method's own bulk lattice, at 0 K and with no reconstruction. The slabs are about 18 Å thick, with 0.3 eV of smearing. The method missed our check against 13 measured step energies: r²SCAN+rVV10 was within 20% on Cu, Ag, Pt and Pb, but far off on TiN(111) and Nb(110). Its dipoles were 28% and 76% under two measured ones."], "members": [{"member": "5.4 Å, on (301)", "r²SCAN+rVV10": 0.081, "PBEsol": 0.08, "RPBE": 0.073, "LDA": 0.076}, {"member": "7.1 Å, on (401)", "r²SCAN+rVV10": 0.109, "PBEsol": 0.106, "RPBE": 0.092, "LDA": 0.102}, {"member": "8.9 Å, on (501)", "r²SCAN+rVV10": 0.114, "PBEsol": 0.109, "RPBE": 0.099, "LDA": 0.106}, {"member": "12.5 Å, on (701)", "r²SCAN+rVV10": 0.106, "PBEsol": 0.1, "RPBE": 0.095, "LDA": 0.095}], "agreement": {"margin": 0.02, "all methods": {"on_each_member's_sign": {"agree": 4, "disagree": 0}, "on_each_pair's_order": {"agree": 1, "disagree": 0, "too_close_to_tell": 5}}, "PBEsol against r²SCAN+rVV10": {"on_each_member's_sign": {"agree": 4, "disagree": 0}, "on_each_pair's_order": {"agree": 2, "disagree": 0, "too_close_to_tell": 4}, "mean_difference": -0.00375, "mean_absolute_difference_as_percent_of_the_mean_size": 3.7, "mean_absolute_difference_in_changes_between_members_as_percent_of_their_mean_size": null}, "RPBE against r²SCAN+rVV10": {"on_each_member's_sign": {"agree": 4, "disagree": 0}, "on_each_pair's_order": {"agree": 2, "disagree": 0, "too_close_to_tell": 4}, "mean_difference": -0.0128, "mean_absolute_difference_as_percent_of_the_mean_size": 12.4, "mean_absolute_difference_in_changes_between_members_as_percent_of_their_mean_size": null}, "LDA against r²SCAN+rVV10": {"on_each_member's_sign": {"agree": 4, "disagree": 0}, "on_each_pair's_order": {"agree": 2, "disagree": 0, "too_close_to_tell": 4}, "mean_difference": -0.00775, "mean_absolute_difference_as_percent_of_the_mean_size": 7.6, "mean_absolute_difference_in_changes_between_members_as_percent_of_their_mean_size": null}}}]}